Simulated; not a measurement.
{"formula": "PbBr3", "space_group": "C2/m", "property": "spin–orbit splittings at the band edges", "method": {"name": "r²SCAN with spin–orbit coupling", "program": "dft", "known_error": "In our tests on 11 semiconductors with no atom heavier than tellurium, r²SCAN's split-off energies were typically 5% under the measured ones (in Carrier and Wei, arXiv:cond-mat/0403409), while its gaps are usually too narrow, and its spin splittings have had only one test against measurement (Sakano et al., arXiv:1205.3005)."}, "notes": ["The bands, and so the gap, were made self-consistent with spin–orbit coupling, with no atom moved.", "The crystal has an inversion, which with time reversal keeps every level twofold, so no band's spins are split.", "Coordinates of k are in the reciprocal axes of the conventional cell.", "The remaining notes are on the crystal's structure and ground state.", "The gap of a halide in r²SCAN+rVV10 is typically 25 to 35% too narrow, by our tests.", "With spin–orbit coupling a gap in r²SCAN+rVV10 is usually too narrow, so it needn't be nearer the real one than the gap without."], "values": {"r²SCAN_gap_without_the_coupling_eV": 2.0, "r²SCAN_gap_with_the_coupling_eV": 1.89, "valence_top_at": "near k = (0, 0.25, 0)", "conduction_bottom_at": "near k = (0.01, 0.36, −0.49)", "valence_spin_splitting_meV": 0, "valence_spin_splitting_coefficient_α_eV_Å": 0, "conduction_spin_splitting_meV": 0, "conduction_spin_splitting_coefficient_α_eV_Å": 0}, "structure": {"cell": {"a": 13.334, "b": 4.394, "c": 10.734, "beta": 116.72}, "sites": [["Pb", "4i", 0.2082, 0, 0.3025], ["Br", "4i", 0.0563, 0, 0.9362], ["Br", "4i", 0.173, 0, 0.7615], ["Br", "4i", 0.3909, 0, 0.5822]], "relaxed_in": "r²SCAN+rVV10", "starting_structure": "a calculated one from the Alexandria database"}, "ground_state": {"method": "r²SCAN+rVV10", "program": "dft", "energy_above_hull_meV_per_atom": 47, "magnetic_order": "none"}, "notes_on_the_results": {"notes": ["Without the coupling, neither edge is a threefold level that lies clear of the other bands, so no split-off energy is given.", "The remaining notes are on the crystal's structure and ground state.", "The crystal's relaxation began in space group P-1 with 8 atoms in the primitive cell, and ended within 0.03 Å of the higher symmetry of space group C2/m."]}, "run_times": {"this_property": ["r²SCAN single point (8 atoms, 40 k-points): 10 s on 4 vCPUs (Intel Xeon).", "r²SCAN single point (8 atoms, 160 k-points): 11 s on 16 vCPUs (Intel Xeon).", "r²SCAN single point with band energies, 3 runs (8 atoms, 40 k-points): from 6 s (bands at 106 k-points) to 8 s (bands at 90 k-points) on 16 vCPUs (Intel Xeon), summing to 21 s.", "r²SCAN single point with band energies (8 atoms, 40 k-points, bands at 15 k-points): 12 s on 4 vCPUs (Intel Xeon).", "r²SCAN+SOC single point with band energies (8 atoms, 40 k-points, with a search for the band edges over many further k-points): 10 s on 16 vCPUs (AMD EPYC).", "Together these used 13 vCPU-minutes."]}}